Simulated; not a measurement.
{"formula": "Cs2NaCmI6", "space_group": "Fm-3m", "property": "electric field gradients and quadrupole couplings", "method": {"name": "r²SCAN+rVV10", "program": "dft", "known_error": "In our tests on 74 crystals, none a known magnet or with a U, 83 quadrupole couplings lay typically 10% from the measured ones, but small ones can be far off, and in four salts with nearly degenerate d orbitals Fe's Mössbauer splittings were mostly 1.6 to 3 times too large."}, "notes": ["The gradients are for atoms at rest. Vzz is the tensor's principal value of largest size. A coupling is the size of eQVzz/h, for the isotope's tabulated quadrupole moment Q (Stone, IAEA, INDC(NDS)-0833, 2021).", "Spin–orbit coupling is left out, which can move the gradients at and beside Cm and I. In our tests it moved some heavy elements' by next to nothing, and Bi's in Bi₂Se₃ by over half.", "The gradients are those of the magnetic state, whose order, uneven filling of the orbitals or slight distortion can give a site a gradient or an asymmetry that the structure's symmetry forbids. Where it makes a site's atoms differ, the largest is given. An NQR line leaves out the hyperfine field of that order, which would split it.", "The remaining notes are on the crystal's structure and ground state.", "Nearly all the compounds of Cm from which the hull is built are copies of like elements' compounds, so a missing competing phase is likelier than usual.", "The gap of a halide in r²SCAN+rVV10 is typically 25 to 35% too narrow, by our tests.", "With spin–orbit coupling a gap in r²SCAN+rVV10 is usually too narrow, so it needn't be nearer the real one than the gap without.", "r²SCAN+rVV10 can choose the wrong magnetic order, or give one to a crystal that really has none."], "caution": "The crystal's structure or ground state is in some doubt; see the notes after the results.", "values": {"sites": {"Cs": {"Vzz_1e21_V_per_m2": 0.0}, "Na": {"Vzz_1e21_V_per_m2": 0.0}, "Cm": {"Vzz_1e21_V_per_m2": 0.0}, "I": {"Vzz_1e21_V_per_m2": 11.3, "asymmetry": 0.0, "Vzz_axis": "along ⟨100⟩ (along its bonds to Cm and Na)", "isotope": "127I", "quadrupole_coupling_size_MHz": 187, "highest_NQR_line_MHz": 56.2}}}, "structure": {"cell": {"a": 12.202}, "sites": [["Cs", "8c", 0.25, 0.25, 0.25], ["Na", "4a", 0, 0, 0], ["Cm", "4b", 0.5, 0.5, 0.5], ["I", "24e", 0.2507, 0, 0]], "relaxed_in": "r²SCAN+rVV10", "starting_structure": "a guess, made by putting other elements into another crystal's structure, with its cell estimated from like compounds, by learned potentials and a fit to DFT's volumes"}, "ground_state": {"method": "r²SCAN+rVV10", "program": "dft", "energy_above_hull_meV_per_atom": 14, "magnetic_order": "ferromagnetic", "kind_of_order_is_decided_in_this_method": false}, "notes_on_the_results": {"notes": ["Among the atoms of I, Vzz lies along 3 different directions.", "By Löwdin's projections, I's p orbital along the axis of Vzz holds 1.74 electrons, and the two across it 1.84 each on average. These counts move charge from anions to cations, so they compare only between sites with like neighbours, and to about 0.03 electron. In our tests an imbalance of under 0.2 electron followed the gradient poorly.", "The remaining notes are on the crystal's structure and ground state.", "The magnetic order is undecided, since the lowest states are too close to rank with confidence. The spins lie 8.6 Å or more apart and hardly couple, so they would be paramagnetic at all but the lowest temperatures."]}, "run_times": {"this_property": ["r²SCAN+rVV10 single point with electric field gradients (10 atoms, 108 k-points, spin-polarised): 76 s on 4 vCPUs (Intel Xeon).", "r²SCAN+rVV10 single point (10 atoms, 108 k-points, spin-polarised): 85 s on 4 vCPUs (Intel Xeon).", "Together these used 11 vCPU-minutes."]}}